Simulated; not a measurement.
{"formula": "CuMoO3F2", "space_group": "P2_1/m", "property": "refractive index and optical absorption", "method": {"name": "r²SCAN by independent particles, moved to HSE06's gap, without excitons, local fields, phonons or spin–orbit coupling", "program": "dft", "known_error": "We have no test on magnets, and in our tests on 54 other crystals with direct gaps over 1.2 eV, it missed the refractive index measured below the gap by 3% on average."}, "notes": ["The onsets share the error of HSE06's gap. In our tests on nine magnetic oxides of copper, HSE06's gap was always wider than the measured one, by 1.4 eV on average.", "The remaining notes are on the crystal's structure and ground state.", "r²SCAN can choose the wrong magnetic order, or give one to a crystal that really has none."], "caution": "Some of these results are doubtful; see the notes after them.", "structure": {"cell": {"a": 3.656, "b": 9.633, "c": 5.223, "beta": 105.74}, "sites": [["Cu", "2a", 0, 0, 0], ["Mo", "2e", 0.2147, 0.25, 0.5277], ["O", "2e", 0.7442, 0.25, 0.6191], ["O", "4f", 0.1247, 0.1106, 0.3097], ["F", "4f", 0.3402, 0.1085, 0.8577]], "relaxed_in": "r²SCAN", "starting_structure": "a calculated one from the Open Quantum Materials Database"}, "values": {"refractive_index_at_long_wavelengths": 1.99, "electronic_permittivity": 3.95, "refractive_index_at_589_nm": 2.04, "refractive_index_at_589_nm_by_polarisation": {"nearly perpendicular to the ab plane": 1.96, "at 4° from a": 2.06, "along b": 2.08}, "birefringence_at_long_wavelengths": 0.109, "birefringence_at_589_nm": 0.123, "abbe_number": 27, "onset_of_direct_absorption_at_1_per_μm_eV": 4.33, "onset_above_band_gap_eV": 0.21, "onset_of_direct_absorption_at_10_per_μm_eV": 4.65, "direct_absorption_at_589_nm_per_μm": 0, "efficiency_of_an_ideal_solar_cell_0.5_μm_thick_by_direct_absorption_percent": 0.0}, "ground_state": {"method": "r²SCAN", "program": "dft", "energy_above_hull_meV_per_atom": 0, "magnetic_order": "antiferromagnetic"}, "notes_on_the_results": {"notes": ["Every transition is moved up by 2.42 eV, which makes the least direct gap 4.30 eV, as in HSE06. The band gap in HSE06 is 4.12 eV, and without phonons nothing is absorbed between the two.", "The transition across r²SCAN's least direct gap is forbidden or nearly so: its Kane energy 2|p|²/m is under 0.01 eV. The first transition at that point whose mean Kane energy is 1 eV or more lies 2.26 eV higher.", "Some polarisation reaches 1 per μm at 4.32 eV, and at 4.52 eV all of them do, a spread of 0.20 eV. The first polarisation lies at 3° from a and the last along b, 90° apart.", "Up to 11 eV, the mean ε₂, smoothed, has peaks of 0.98 at 4.7 eV and 7.6 at 6.8 eV.", "The shift exceeds the gap that it corrects, so the strength of the absorption near the edge is uncertain. Where that absorption is strong, the index is uncertain too, even at long wavelengths. In a magnet one shift for all transitions is crude, and those within an ion's own shell, which colour many such crystals, are missing.", "The remaining notes are on the crystal's structure and ground state.", "Without a U, the gap in r²SCAN of a compound with moments on an open d shell can be several times too narrow."]}, "run_times": {"this_property": ["HSE06 single point with band energies (28 atoms, 24 k-points, bands at 7 k-points, spin-polarised): 90 s on 16 vCPUs (AMD EPYC).", "r²SCAN single point with independent-particle optics, 2 runs (28 atoms, 108 k-points, spin-polarised): 55 s (1 k-point for the optics, 59 empty bands) and 17 min (99 empty bands) on 16 vCPUs (AMD EPYC).", "Together these used 5.2 vCPU-hours."]}}